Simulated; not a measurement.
{"formula": "LiMgVO4", "space_group": "Cmcm", "property": "relaxed structure and ground state", "method": {"name": "r²SCAN+rVV10", "program": "dft", "in_general": "The crystal is relaxed with density functional theory in a plane-wave PAW code, using r²SCAN+rVV10, with spin. That is r²SCAN, a meta-GGA functional, with the nonlocal rVV10 term for dispersion forces. DFT starts from a learned potential's guess (PET-MAD or PET-OMat) where that lies near the starting structure, and from the starting structure too where the guess goes far. A few collinear magnetic orders are tried wherever a moment survives, and the relaxation keeps the starting symmetry unless such an order lowers it. All this is at 0 K, for perfectly ordered crystals, without zero-point energy, spin–orbit coupling or a Hubbard U."}, "structure": {"cell": {"a": 5.604, "b": 8.544, "c": 6.194}, "sites": [["Li", "4c", 0, 0.3377, 0.25], ["Mg", "4a", 0, 0, 0], ["V", "4c", 0, 0.6454, 0.25], ["O", "8f", 0, 0.241, 0.5289], ["O", "8g", 0.245, 0.5191, 0.25]], "relaxed_in": "r²SCAN+rVV10", "starting_structure": "a measured one from the Crystallography Open Database", "before_relaxation": {"space_group": "Cmcm", "cell": {"a": 5.628, "b": 8.612, "c": 6.238}, "sites": [["Li", "4c", 0, 0.3359, 0.25], ["Mg", "4a", 0, 0, 0], ["V", "4c", 0, 0.649, 0.25], ["O", "8f", 0, 0.2416, 0.5314], ["O", "8g", 0.2474, 0.5191, 0.25]]}}, "values": {"volume_Å3_per_atom": 10.59, "density_g_per_cm3": 3.27, "formation_energy_eV_per_atom": -2.768, "cohesive_energy_eV_per_atom": 5.59, "band_gap_eV": 3.77, "least_direct_gap_eV": 3.94, "magnetic_order": "none"}, "measured": ["Measured at 293 K: a = 5.628 Å, b = 8.612 Å and c = 6.238 Å (European Journal of Solid State and Inorganic Chemistry 25, 609, 1988; COD 4030193). The relaxed volume is 1.9% smaller. In the measured cell, the relaxed fractional coordinates put every atom within 0.04 Å of its measured place."], "notes_on_the_results": {"notes": ["Relaxed LiMgVO₄: space group Cmcm, 14 atoms in the primitive cell, 10.59 Å³ per atom, 3.27 g/cm³", "Neighbours: Li has 4 O (2 at 1.91 and 2 at 2.07 Å) [LiO₄, with angles of 83, 109 and 129°]. Mg has 6 O (2 at 2.07 and 4 at 2.11 Å) [MgO₆ octahedron, angles 85 to 95°]. V has 4 O (2 at 1.68 and 2 at 1.75 Å) [VO₄ tetrahedron, angles 104 to 111°]. O1 has 1 V at 1.68 Å, 1 Li at 1.91 Å and 1 Mg at 2.07 Å. O2 has 1 V at 1.75 Å, 1 Li at 2.07 Å and 2 Mg at 2.11 Å. The shortest Li–V distance is 2.63 Å, Mg–Mg 3.10 Å, Li–Mg 3.27 Å, Mg–V 3.40 Å and V–V 3.97 Å.", "Formation energy: −2.768 eV per atom, from bcc Li (space group Im-3m), hcp Mg (space group P6_3/mmc), bcc V (space group Im-3m) and O₂ molecules.", "Magnetism: no moments survive from a start with parallel spins.", "Band gap (r²SCAN+rVV10): 3.77 eV, indirect, from the zone-boundary point k = (0, 1, 0) to Γ. The least direct gap is 3.94 eV, at the zone-boundary point k = (0, 1, 0). Here k is in the reciprocal axes of the conventional cell."]}, "run_times": {"this_calculation": ["r²SCAN+rVV10 single point, 2 runs (14 atoms): 11 s (60 k-points, spin-polarised) and 13 s (288 k-points) on 4 vCPUs (Intel Xeon 6975P-C).", "r²SCAN+rVV10 relaxation (14 atoms, 60 k-points, 7 steps): 21 s on 4 vCPUs (Intel Xeon Platinum 8488C).", "r²SCAN+rVV10 single point with band energies, 2 runs (14 atoms, 60 k-points): 7 s (bands at 8 k-points) and 8 s (bands at 91 k-points) on 4 vCPUs.", "Together these used 4.0 vCPU-minutes."]}}